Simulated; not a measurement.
{"formula": "Na3Ba3As2P", "space_group": "P-62m", "property": "Bader charges", "method": {"name": "r²SCAN+rVV10, with Bader's analysis of the density", "program": "our DFT code", "known_error": "In our tests on over 100 crystals, our DFT code's and VASP's mean charges of an element differed by 0.01 e in the median, and by about 0.3 e at most, in perchlorates, where our DFT code's match a calculation with all the electrons."}, "notes": ["A Bader charge is not an oxidation state: in a salt it's usually smaller, and in an alloy it also counts how the atoms share the space.", "Our own script averages the atoms' charges, and gives any maximum of the density on a bond between two like atoms of a non-metal or metalloid to those atoms.", "The remaining notes are on the crystal's structure and ground state.", "The gap in r²SCAN+rVV10 is typically 20 to 30% too narrow, by our tests."], "structure": {"cell": {"a": 8.016, "c": 4.739}, "sites": [["Na", "3f", 0.2387, 0, 0], ["Ba", "3g", 0.5903, 0, 0.5], ["As", "2c", "1/3", "2/3", 0], ["P", "1b", 0, 0, 0.5]], "relaxed_in": "r²SCAN+rVV10", "starting_structure": "a calculated one, made by putting other elements into a structure from the Materials Project or the Crystallography Open Database and relaxing it with the learned potential PET-OMat"}, "values": {"mean_charges_e": {"Na": 0.77, "Ba": 1.24, "As": -1.97, "P": -2.08}, "mean_basin_volumes_Å3": {"Na": 10.7, "Ba": 30.4, "As": 45.6, "P": 49.2}}, "ground_state": {"method": "r²SCAN+rVV10", "program": "our DFT code", "energy_above_hull_meV_per_atom": 5, "magnetic_order": "none"}, "run_times": {"this_property": ["Our DFT code, r²SCAN+rVV10 single point with Bader charges (9 atoms, 200 k-points): 43 s on 4 vCPUs (Intel Xeon)."]}}